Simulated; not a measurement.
{"formula": "NiPd4ZnGa2", "space_group": "P4/mmm", "property": "Bader charges", "method": {"name": "r²SCAN, with Bader's analysis of the density", "program": "our DFT code", "known_error": "In our tests on over 100 crystals, our DFT code's and VASP's mean charges of an element differed by 0.01 e in the median, and by about 0.3 e at most, in perchlorates, where our DFT code's match a calculation with all the electrons."}, "notes": ["A Bader charge is not an oxidation state: in a salt it's usually smaller, and in an alloy it also counts how the atoms share the space.", "Our own script averages the atoms' charges, and gives any maximum of the density on a bond between two like atoms of a non-metal or metalloid to those atoms.", "Electrons between the atoms, as in an electride, count as an atom's unless the density has a maximum there."], "caution": "The crystal's structure or ground state is in some doubt; see the notes after the results.", "structure": {"cell": {"a": 4.394, "c": 5.717}, "sites": [["Ni", "1a", 0, 0, 0], ["Pd", "4i", 0, 0.5, 0.2484], ["Zn", "1d", 0.5, 0.5, 0.5], ["Ga", "1b", 0, 0, 0.5], ["Ga", "1c", 0.5, 0.5, 0]], "relaxed_in": "r²SCAN", "starting_structure": "a calculated one from the Open Quantum Materials Database"}, "values": {"mean_charges_e": {"Ni": 0.16, "Pd": -0.47, "Zn": 0.52, "Ga": 0.6}, "mean_basin_volumes_Å3": {"Ni": 11.3, "Pd": 16.2, "Zn": 10.8, "Ga": 11.7}}, "ground_state": {"method": "r²SCAN", "program": "our DFT code", "energy_above_hull_meV_per_atom": 81, "magnetic_order": "ferromagnetic", "kind_of_order_is_decided_in_this_method": false}, "notes_on_the_results": {"notes": ["The remaining notes are on the crystal's structure and ground state.", "Started from a learned potential's guess instead, DFT relaxes the crystal into another form, with space group P4/mmm and 13.77 Å³ per atom, which is 20 meV per atom lower, and which the energy above the hull doesn't count.", "The magnetic order is undecided, since the lowest states are too close to rank with confidence. DFT often gives a metal weak moments that the real one lacks, so this one's may not be real."]}, "run_times": {"this_property": ["Our DFT code, r²SCAN single point with Bader charges (16 atoms, 384 k-points, spin-polarised): 88 s on 16 vCPUs (AMD EPYC)."]}}